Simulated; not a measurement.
{"material": "amorphous Al₃₉Ba₂₅Zr₂₀Si₁₆ oxide", "nominal_atomic_percent": {"Al": 15.26, "Ba": 9.78, "O": 60.86, "Si": 6.26, "Zr": 7.83}, "how_its_cells_were_made": "The learned potential PET-MAD-S 1.6 cooled 6 melts of about 100 atoms (starting temperature 3400 to 4300 K) at 75 to 94 K/ps, with its pressure corrected to DFT's, to 45% of their starting temperature, and then to 300 K in a few ps. VASP, in r²SCAN+rVV10 without spin, then relaxed each glass's atoms and volume at 0 K. Springs kept the hot anions from pairing. So fast a quench leaves more disorder than a real glass has, and the composition may really crystallise or unmix.", "cell": "Number 3 of 6. One cell's values scatter about the glass's.", "atoms_in_the_cell": {"Al": 16, "Ba": 9, "O": 61, "Si": 7, "Zr": 7}, "structure": {"method": "A learned potential's quench, last relaxed in r²SCAN+rVV10 by our DFT code.", "cubic_cell_side_angstrom": 11.366, "positions_angstrom": {"Al": [[2.67, 4.28, 4.45], [2.2, 0.71, 7.29], [8.28, 8.35, 8.65], [4.03, 3.63, 1.72], [7.01, 4.49, 6.92], [9.08, 6.91, 6.39], [1.35, 3.1, 0.66], [4.16, 9.46, 0.97], [1.08, 5.88, 2.65], [5.38, 6.48, 1.67], [10.14, 11.13, 4.0], [6.04, 6.1, 9.8], [6.76, 5.23, 3.81], [11.13, 3.99, 9.26], [6.51, 8.56, 10.85], [8.57, 2.35, 8.44]], "Ba": [[4.89, 2.64, 9.73], [7.27, 9.4, 4.87], [0.45, 11.35, 11.03], [10.29, 3.76, 5.59], [2.58, 6.04, 10.87], [9.73, 4.95, 0.69], [7.24, 0.6, 1.58], [5.05, 2.13, 5.58], [3.26, 9.3, 8.85]], "O": [[9.86, 10.59, 8.79], [7.99, 1.05, 9.54], [9.64, 10.7, 5.62], [1.21, 3.35, 4.43], [6.36, 4.51, 10.7], [1.07, 1.66, 1.63], [10.83, 6.51, 6.37], [9.79, 1.68, 7.33], [3.07, 4.39, 6.21], [8.46, 5.34, 6.71], [0.8, 3.81, 7.79], [4.2, 9.62, 4.32], [9.44, 3.67, 9.15], [1.17, 0.09, 8.54], [5.5, 2.77, 1.13], [7.28, 7.33, 9.62], [9.97, 7.73, 11.18], [10.92, 5.94, 3.47], [3.3, 10.87, 6.68], [0.41, 3.05, 10.58], [7.58, 9.74, 9.56], [7.12, 2.82, 7.51], [4.04, 5.36, 1.5], [4.44, 7.27, 5.81], [0.81, 9.42, 6.44], [3.04, 2.2, 7.62], [2.43, 5.93, 3.85], [0.53, 10.84, 3.83], [11.32, 9.47, 1.61], [3.06, 3.14, 0.32], [1.28, 7.19, 1.51], [1.08, 0.78, 5.93], [3.81, 3.38, 3.46], [0.85, 8.12, 9.57], [8.03, 8.22, 6.97], [2.33, 7.02, 7.52], [4.37, 8.02, 1.97], [11.24, 5.72, 9.88], [0.96, 4.55, 1.54], [4.62, 10.87, 1.9], [9.0, 7.21, 2.17], [5.83, 6.97, 0.07], [9.02, 7.5, 4.73], [3.23, 4.52, 8.72], [6.61, 4.99, 1.97], [5.75, 6.68, 3.51], [5.92, 5.23, 8.1], [4.5, 6.97, 9.16], [4.96, 9.5, 10.78], [7.33, 9.2, 0.9], [8.98, 10.37, 2.92], [6.24, 4.41, 5.28], [8.08, 3.05, 0.87], [8.51, 5.14, 3.77], [9.95, 7.68, 8.59], [10.37, 1.53, 3.83], [2.39, 9.51, 0.79], [5.83, 0.33, 4.03], [9.26, 10.85, 11.33], [3.06, 0.48, 3.91], [2.0, 8.73, 3.43]], "Si": [[6.71, 3.84, 0.8], [9.4, 6.49, 3.55], [1.37, 8.78, 1.87], [8.66, 10.97, 9.82], [10.84, 7.32, 9.94], [4.45, 11.04, 3.49], [2.4, 3.72, 7.6]], "Zr": [[2.06, 10.25, 5.03], [3.85, 7.54, 3.92], [1.0, 1.53, 3.6], [4.14, 6.09, 7.39], [9.26, 9.04, 1.33], [0.53, 7.71, 7.4], [10.75, 0.0, 7.13]]}}, "density": {"method": "The volume that VASP's r²SCAN+rVV10 gave after the learned potential's quench.", "known_error": "It was 4% from the measured density (root mean square) in 45 oxide glasses and dense films.", "g_per_cm3": 3.93}, "thermal_conductivity": {"method": "Calculated by the harmonic theory of Allen and Feldman, in r²SCAN+rVV10 without spin, by our plane-wave PAW DFT code. That relaxed the cell's atoms again at its volume, to 0.003 eV/Å, and found its force constants by perturbation theory, at 500 eV and Γ. They were interpolated to 4×4×4 wavevectors, with the long-ranged forces of the Born charges. A mode's diffusivity sums its couplings to the others by the heat flux, and we gave that sum's delta function a Gaussian's standard deviation of 1.2 meV, which is four spacings of the lower half of the modes. The modes have Bose–Einstein statistics, and the structure is frozen at every temperature. Anharmonicity, the long free paths of sound waves, any electrons' heat and a film's interfaces are left out.", "known_error": "It usually reads low, and it failed its check on films. For about 55 bulk oxide glasses at room temperature, it gave a median 0.8 of the measured value, and 0.65 to 1.1 for eight in ten. About a quarter of those were measured as diffusivities, which we multiplied by our own heat capacities. For 19 oxide and nitride films the median was 0.8 too, but that range was 0.5 to 1.6, and it predicted the changes between one laboratory's films no better than assuming none. In–Zn and In–Ga–Zn oxides read 0.45 to 0.75, and no oxide of Hf or Zr could be checked. Other temperatures are nearly unchecked, and the cold values can be much lower still, as Si₃N₄'s was at 100 K.", "at_300_k_w_per_m_k": 0.682, "along_x_y_and_z_at_300_k_w_per_m_k": [0.632, 0.624, 0.789], "by_temperature_w_per_m_k": {"100 K": 0.353, "150 K": 0.481, "200 K": 0.571, "250 K": 0.635, "300 K": 0.682, "400 K": 0.743, "500 K": 0.778, "600 K": 0.8}}, "dielectric_response": {"method": "Perturbation theory in r²SCAN+rVV10 by our DFT code, on a shifted 2×2×2 mesh, with the ions' part from the harmonic modes at Γ. One soft mode can dominate that part in a cell.", "known_error": "These weren't themselves checked against measurements. In 356 oxide cells both constants were a median 2% above those of a method in VASP, whose static constant erred by about 25% against measured oxides. That one was 1.6 to 1.8 times too high for five of nine films with much La or Zr, and only 0.4 to 0.6 of the four highest measured constants, those of Nb₂O₅, SrTa₂O₆, LaLuO₃ and a bismuth borate.", "electronic_dielectric_constant": 2.98, "static_dielectric_constant": 10.1, "mean_born_charges_e": {"Al": 2.68, "Ba": 2.68, "O": -1.97, "Si": 3.07, "Zr": 4.49}}, "run_times": ["r²SCAN+rVV10 relaxation, perturbation theory with a field and Allen–Feldman sums in our DFT code (100 atoms): 499 s on 16 vCPUs (AMD EPYC)."]}